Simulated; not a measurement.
{"formula": "IrPtBi4", "space_group": "P2/m", "property": "one free layer's structure and bands, and the energy to peel it off the crystal", "method": {"name": "r²SCAN+rVV10", "program": "dft", "known_error": "In our tests its exfoliation energies lay within the wide scatter of measurements for three crystals and 35% under the one measurement for a fourth, and of gapless layers only graphene has been compared, whose work function it put 0.3 eV too low."}, "notes": ["Energies are for each Å² that the layer has in the crystal.", "The layer's values leave out spin–orbit coupling.", "The layer was relaxed with about 14 Å of vacuum between its images, keeping its symmetry, and wasn't tested for distortions or unstable vibrations. Its cell is converged to about 0.3% by its stress, with any steps made between relaxations in fixed cells.", "The space group and the ground state are the bulk crystal's, as are the sizes of the errors in the later notes, though their warnings about the method hold for the layer too."], "caution": "Some of these results are doubtful; see the notes after them.", "structure": {"free_layer": {"layer_group_in_its_standard_setting": "p2/m11", "cell": {"a": 4.123, "b": 7.073, "gamma": 90.0}, "columns": ["element", "x", "y", "height_Å"], "atoms": [["Ir", 0.0, 0.0, 0.0], ["Pt", 0.5, 0.5, 0.0], ["Bi", 0.0, 0.6681, -1.383], ["Bi", 0.5, 0.1613, -1.351], ["Bi", 0.5, 0.8387, 1.351], ["Bi", 0.0, 0.3319, 1.383]], "relaxed_in": "r²SCAN+rVV10"}, "bulk_crystal": {"cell": {"a": 5.779, "b": 3.953, "c": 6.794, "beta": 90.29}, "sites": [["Ir", "1a", 0, 0, 0], ["Pt", "1f", 0, 0.5, 0.5], ["Bi", "2m", 0.2699, 0, 0.6716], ["Bi", "2n", 0.2669, 0.5, 0.1615]], "relaxed_in": "r²SCAN+rVV10", "starting_structure": "a calculated one from the Alexandria database"}}, "values": {"exfoliation_energy_meV_per_Å2": 59.7, "exfoliation_energy_meV_per_atom": 267, "exfoliation_energy_from_a_better_stacking_meV_per_Å2": 60.5, "layer_band_gap_eV": 0.0, "layer_states_at_fermi_level_per_eV_per_atom": 0.65, "layer_work_function_eV": 4.01, "layer_magnetic_order": "none", "layer_thickness_between_outermost_nuclei_Å": 2.77, "layer_strain_when_freed_percent": {"least": 4.1, "greatest": 4.3}, "layer_spacing_in_the_crystal_Å": 5.78, "shortest_contact_between_layers_Å": 3.48}, "ground_state": {"method": "r²SCAN+rVV10", "program": "dft", "energy_above_hull_meV_per_atom": 110, "magnetic_order": "none"}, "notes_on_the_results": {"notes": ["By an estimate from runs of rigid layers, the crystal would gain 0.8 meV/Å² by sliding its layers to another stacking.", "The shortest contact between the crystal's layers is Bi–Bi, which may be partly a chemical bond, unlike those in the van der Waals crystals of our tests."]}, "run_times": {"this_property": ["r²SCAN+rVV10 single point, 13 runs (6 atoms): from 13 s (112 k-points, spin-polarised, cell with vacuum) to 28 s (1,344 k-points) on 16 vCPUs (AMD EPYC), summing to 4.2 min.", "r²SCAN+rVV10 single point, 2 runs (6 atoms, 112 k-points, cell with vacuum): 19 to 26 s each on 4 vCPUs (AMD EPYC).", "r²SCAN+rVV10 relaxation in a fixed cell, 6 runs (6 atoms, 112 k-points, cell with vacuum): from 12 s (5 steps) to 16 s (4 steps) on 16 vCPUs (AMD EPYC), summing to 78 s.", "r²SCAN+rVV10 single point with band energies (6 atoms, 112 k-points, bands at 139 k-points, cell with vacuum): 18 s on 16 vCPUs (AMD EPYC).", "Together these used 96 vCPU-minutes."]}}